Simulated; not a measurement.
{"formula": "Mg3PdO2(BO3)2", "space_group": "C2/m", "property": "surface energy and band edges", "of": {"face": "(1 1 1)", "termination": "O, with half a plane of Mg2B2 at 0.67 Å, 2 O at 0.95 Å, O at 1.18 Å and MgPd at 1.99 Å beneath it as cut"}, "method": {"name": "r²SCAN on a slab, with HSE06 for the band edges that are marked so", "program": "dft", "known_error": "In our tests on ten faces, ionisation energies were on average 0.4 eV off in HSE06 and 0.8 in r²SCAN, and up to 1.1 and 1.7 too low (MgO), and seven faces' affinities 0.3 and 0.4 eV off on average, and up to 0.9 and 1.2; the surface energy is untested."}, "notes": ["The band edges are the crystal's own, and leave out the face's states in the gap.", "The cut isn't flat, but goes round some atoms.", "The cut breaks 15.5 Mg–O (2.03 to 2.14 Å) and 3.9 Pd–O (2.01 Å) bonds per nm², for the two new faces together.", "The slab is bare and stoichiometric. A learned potential (PET-OMat) chose its cut and starting positions, from which r²SCAN relaxed it, with its middle held. A reconstruction may have been missed.", "The remaining notes are on the crystal's structure and ground state.", "In our tests on compounds of Rh, Ir, Pd, Pt or Au with oxygen or a halogen, the gap in r²SCAN was typically 30 to 50% narrower than HSE06's, which may itself be too wide."], "values": {"surface_energy_J_per_m2": 1.35, "ionisation_energy_eV": 7.03, "electron_affinity_eV": 5.1, "ionisation_energy_hse06_eV": 7.82, "electron_affinity_hse06_eV": 4.88, "gap_at_face_eV": 0.81, "filled_surface_states_above_valence_top_eV": 0.46, "empty_surface_states_below_conduction_bottom_eV": 0.67, "tensile_surface_stress_averaged_over_directions_N_per_m": 0.2, "outer_atoms_move_out_from_slab_middle_A": {"O": -0.3}}, "structure": {"cell": {"a": 16.832, "b": 3.09, "c": 5.203, "beta": 90.39}, "sites": [["Mg", "2a", 0, 0, 0], ["Mg", "4i", 0.1847, 0, 0.3356], ["Pd", "2d", 0, 0.5, 0.5], ["B", "4i", 0.3508, 0, 0.1585], ["O", "4i", 0.0591, 0, 0.3428], ["O", "4i", 0.3086, 0, 0.3801], ["O", "4i", 0.3227, 0, 0.9169], ["O", "4i", 0.4362, 0, 0.1715]], "relaxed_in": "r²SCAN", "starting_structure": "a guess, made by putting other elements into another crystal's structure, and relaxing or resizing it with learned potentials", "slab": {"atoms": 84, "thickness_A": 15.7, "surface_cell": {"a": 6.05, "b": 8.56, "gamma": 85.0}}}, "ground_state": {"method": "r²SCAN", "program": "dft", "energy_above_hull_meV_per_atom": 0, "magnetic_order": "none"}, "run_times": {"this_property": ["The learned potential PET-OMat, first guess at the structure, which DFT may not use (14 atoms): 14 s on 4 vCPUs (Intel Xeon).", "The learned potential PET-OMat, screening and relaxations of candidate slabs, 3 runs (at most 128 atoms): from 1.8 min (1 face) to 9.8 min (14 faces) on 16 vCPUs (AMD EPYC), summing to 15 min.", "r²SCAN relaxation in a fixed cell, 6 runs (cell with vacuum): from 18 s (28 atoms, 24 k-points, 5 steps) to 91 s (84 atoms, 12 k-points, 6 steps) on 16 vCPUs (Intel Xeon), summing to 4.9 min.", "r²SCAN single point, 5 runs: from 6 s (14 atoms, 84 k-points) to 14 s (28 atoms, 28 k-points, cell with vacuum) on 4 vCPUs (AMD EPYC), summing to 53 s.", "r²SCAN single point, 7 runs (cell with vacuum): from 15 s (56 atoms, 6 k-points) to 69 s (84 atoms, 20 k-points) on 16 vCPUs (Intel Xeon), summing to 4.1 min.", "r²SCAN single point with band energies, 3 runs (cell with vacuum): from 24 s (42 atoms, 28 k-points, bands at 37 k-points) to 2.1 min (84 atoms, 20 k-points, bands at 20 k-points) on 16 vCPUs (Intel Xeon), summing to 4.2 min.", "r²SCAN single point with band energies, 2 runs (14 atoms, bands at 1 k-point): 3 s (64 k-points) and 4 s (100 k-points) on 4 vCPUs (AMD EPYC).", "HSE06 single point with band energies (14 atoms, 100 k-points, bands at 7 k-points): 33 s on 16 vCPUs (Intel Xeon).", "HSE06 single point, 3 runs (cell with vacuum): from 20 s (28 atoms, 12 k-points) to 2.0 min (56 atoms, 6 k-points) on 16 vCPUs (Intel Xeon), summing to 4.2 min.", "Together these used 8.8 vCPU-hours.", "These runs were for 3 cuts of its faces together."]}}